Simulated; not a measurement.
{"formula": "TaOI2Br", "space_group": "C2/m", "property": "effective masses", "method": {"name": "r²SCAN+rVV10 without spin–orbit coupling or phonons, as the bare bands' conductivity masses, averaged over each edge's carriers at 300 K", "program": "The DFT code and BoltzTraP2 26.3.1"}, "notes": ["A carrier's mass is the harmonic mean over directions.", "The distance to the next band is the least at one k-point, among the states within 0.1 eV of the edge.", "Spin–orbit coupling on its heavy atoms can change the masses markedly.", "Coordinates of k are in the reciprocal axes of the conventional cell.", "The remaining notes are on the crystal's structure and ground state.", "The gap of a halide in r²SCAN+rVV10 is typically 25 to 35% too narrow, by our tests."], "caution": "Some of these results are doubtful; see the notes after them.", "values": {"electron_mass_mₑ": 4.9, "electron_masses_by_direction_mₑ": {"at 7° from the normal to the bc plane": 3.5, "at 7° from c": 5.5, "along b": 7.1}, "electron_density_of_states_mass_mₑ": 6.3, "effective_density_of_conduction_states_at_300_K_per_cm3": 3.9e+20, "conduction_bottom_at": "near k = (0.21, 0.02, 0.05)", "distance_to_the_next_conduction_band_eV": 0.05, "hole_mass_mₑ": 1.0, "hole_masses_by_direction_mₑ": {"along b": 0.36, "at 5° from the normal to the ab plane": 7.4, "at 5° from a": 33}, "hole_density_of_states_mass_mₑ": 3.4, "effective_density_of_valence_states_at_300_K_per_cm3": 1.6e+20, "valence_top_at": "zone-boundary point k = (1, 0, −0.5)", "distance_to_the_next_valence_band_eV": 0.07}, "structure": {"cell": {"a": 14.419, "b": 3.845, "c": 12.518, "beta": 122.71}, "sites": [["Ta", "4i", 0.1333, 0, 0.2034], ["O", "4i", 0.3745, 0, 0.8111], ["I", "4i", 0.1065, 0, 0.9557], ["I", "4i", 0.3506, 0, 0.313], ["Br", "4i", 0.118, 0, 0.3879]], "relaxed_in": "r²SCAN+rVV10", "starting_structure": "a calculated one, made by putting other elements into a structure from the Materials Project or the Crystallography Open Database and relaxing it with the learned potential PET-OMat"}, "ground_state": {"method": "r²SCAN+rVV10", "program": "dft", "energy_above_hull_meV_per_atom": 7, "magnetic_order": "none"}, "notes_on_the_results": {"notes": ["HSE06 puts the conduction bottom near k = (0.28, 0, −0.04), so the electrons' masses may differ from these.", "HSE06 puts the valence top near k = (0.28, 0, −0.04), so the holes' masses may differ from these."], "on_the_method": {"known_error": "We have no test on bands as narrow as its electrons', whose masses depend strongly on the functional, and whose real carriers often hop as small polarons, while in our tests the holes' masses of nine semiconductors were 13% off HSE06's."}}, "run_times": {"this_property": ["r²SCAN+rVV10 single point with band energies, 6 runs (10 atoms, 36 k-points): from 10 s to 15 s (both of those: bands at 320 k-points) on 16 vCPUs, summing to 74 s.", "r²SCAN+rVV10 single point with band energies (10 atoms, 36 k-points, bands at 2 k-points): 8 s on 4 vCPUs (Intel Xeon).", "BoltzTraP2, band interpolation and Boltzmann transport (10 atoms, 6 bands, 657 irreducible k-points): 26 s on 4 vCPUs (Intel Xeon).", "Together these used 22 vCPU-minutes."]}}